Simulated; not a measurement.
{"formula": "BaIr2P2", "space_group": "I4/mmm", "property": "relaxed structure and formation energy", "method": {"name": "r²SCAN", "program": "our DFT code", "known_error": "On compounds other than oxides and halides in our tests, it missed measured formation enthalpies by 0.06 eV per atom and volumes by 1.6% on average. Its competing phases and elements may have used any of our builds. Put on one zero, their energies agreed within 0.13 meV per atom in nine of ten, but about one magnetic run in fifty ended in another state."}, "notes": ["A learned potential took the relaxation's first steps, and DFT finished it. No distortion of lower symmetry was looked for, except any that an order of spins or orbitals brings, so the crystal may be unstable against one.", "The values with spin–orbit coupling rest on a further run, with no atom moved. All the others leave it out. In our tests on six compounds, our DFT code and VASP differed by 0.01 eV per atom on average in the coupling's effect on the formation energy.", "The hull is built from a list of measured and predicted phases of these elements, in the same method. Most of those were relaxed by a learned potential and then loosely by DFT, which in a few left the potential's cell as it was.", "In our tests the cohesive energies of 22 transition metals missed by 0.4 eV per atom on average, and a compound carries its elements' errors in proportion.", "The states at the Fermi level are averaged over about 0.1 eV.", "The formation energy is relative to bcc Ba, fcc Ir and black P (measured enthalpies usually start from red P or else from white P, which lies higher).", "A real form can lie above another if it is made at high pressure or temperature. DFT can also misrank two forms, as r²SCAN puts rutile above anatase, and hcp Co above bcc."], "values": {"formation_energy_eV_per_atom": -0.981, "energy_above_hull_meV_per_atom": 28, "cohesive_energy_eV_per_atom": 5.59, "band_gap_eV": 0.0, "states_at_fermi_level_per_eV_per_atom": 0.49, "unenhanced_sommerfeld_coefficient_mJ_per_K2_per_mol_of_atoms": 1.15, "density_g_per_cm3": 9.7, "volume_Å3_per_atom": 19.99, "magnetic_order": "none", "formation_energy_with_spin_orbit_eV_per_atom": -0.96, "band_gap_with_spin_orbit_eV": 0.0, "states_at_fermi_level_with_spin_orbit_per_eV_per_atom": 0.5, "dimensions_of_bonding": 3, "is_polar": false, "nearest_neighbours_Å": {"Ir–P": 2.36, "Ba–P": 3.39}, "neighbours": {"Ba": "8 P at 3.39 Å [BaP₈ cube]", "Ir": "4 P at 2.36 Å and 4 Ir at 2.80 Å [IrP₄ tetrahedron, angles 107 to 114°]", "P": "4 Ir at 2.36 Å and 4 Ba at 3.39 Å"}, "shortest_distances_of_other_pairs_Å": {"Ba–Ir": 3.75, "Ba–Ba": 3.96}, "lowest_mixture_of_other_formulas": [{"formula": "BaIrP", "space_group": "Cmce", "share_of_atoms": 0.6, "formation_energy_eV_per_atom": -1.109, "structure_is_by_analogy": true}, {"formula": "IrP2", "space_group": "P2_1/c", "share_of_atoms": 0.2, "formation_energy_eV_per_atom": -0.829, "structure_is_from": "the Materials Project"}, {"formula": "Ir2P", "space_group": "Fm-3m", "share_of_atoms": 0.2, "formation_energy_eV_per_atom": -0.475, "structure_is_from": "the Materials Project"}], "energy_above_that_mixture_meV_per_atom": -55}, "measured": ["Measured at an unlisted temperature: a = 3.946 Å and c = 12.572 Å (Löhken et al., Zeitschrift für anorganische und allgemeine Chemie 628, 1472, 2002; COD 1531850). The relaxed volume is 2.1% larger. In the measured cell, the relaxed fractional coordinates put every atom within 0.03 Å of its measured place.", "The measured Debye temperature is 292 K, from the low-temperature heat capacity, on a polycrystal (Hirai et al., arXiv:1803.07235, 2018).", "The measured superconducting critical temperature is 2.1 K, by resistivity and magnetisation, on a polycrystal (Hirai et al., arXiv:1803.07235, 2018).", "Measured: volume 19.58 Å³/atom (diffraction)."], "structure": {"cell": {"a": 3.958, "c": 12.758}, "sites": [["Ba", "2a", 0, 0, 0], ["Ir", "4d", 0, 0.5, 0.25], ["P", "4e", 0, 0, 0.3504]], "relaxed_in": "r²SCAN", "before_relaxation": {"source": "a measured one from the Crystallography Open Database", "space_group": "I4/mmm", "cell": {"a": 3.946, "c": 12.572}, "sites": [["Ba", "2a", 0, 0, 0], ["Ir", "4d", 0, 0.5, 0.25], ["P", "4e", 0, 0, 0.3523]]}}, "notes_on_the_results": {"notes": ["Through its 8 P, Ba shares faces with 4 Ba, edges with 4 Ba and 8 Ir, and corners with 16 Ir. Through its 4 P, Ir shares edges with 4 Ba and 4 Ir, and corners with 8 Ba and 4 Ir (Ir–P–Ir 114°).", "The crystal lies 28 meV per atom above another structure of this formula, one from Alexandria in space group C2/c. That structure has a formation energy of −1.009 eV per atom and 20.0 Å³ per atom, and is listed with 10 atoms in its primitive cell. On its own mesh of k-points, that structure's gap is zero in r²SCAN.", "The relaxed crystal is itself among the listed phases, one from the Materials Project, and the Materials Project or the COD lists a sample in its space group.", "No lower state came from starting with parallel or opposed spins."]}, "run_times": {"relaxation_and_ground_state": ["Our DFT code, r²SCAN single point, 12 runs: from 4 s (5 atoms, 392 k-points, light settings) to 13 s (10 atoms, 200 k-points, spin-polarised, light settings) on 4 vCPUs (AMD EPYC), summing to 1.7 min.", "Our DFT code, r²SCAN single point (10 atoms, 288 k-points, spin-polarised, light settings): 9 s on 16 vCPUs (AMD EPYC).", "Our DFT code, r²SCAN relaxation (5 atoms, 400 k-points, 5 steps): 8 s on 4 vCPUs (AMD EPYC).", "Our DFT code, r²SCAN single point with band energies (5 atoms, 512 k-points, bands at 210 k-points): 16 s on 4 vCPUs (AMD EPYC).", "Our DFT code, r²SCAN single point with density of states (5 atoms, 243 k-points, 1,944-point k-mesh for the density of states): 11 s on 4 vCPUs (AMD EPYC).", "Our DFT code, r²SCAN+SOC single point with density of states (5 atoms, 243 k-points, 1,944-point k-mesh for the density of states): 11 s on 16 vCPUs (AMD EPYC).", "Together these used 14 vCPU-minutes."]}}